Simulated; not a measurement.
{"formula": "Y2Au3Si", "space_group": "Pmm2", "property": "optical response and colour of a metal", "method": {"name": "r²SCAN", "program": "dft", "known_error": "In our tests on 21 metals, its reflectance near 633 nm missed the measured one by 4 percentage points in the median, but by 19 to 28 in copper, TiN and AuAl₂, and in an earlier test by 38 in VN."}, "notes": ["The spectrum is that of independent particles, without local fields or spin–orbit coupling. The free electrons' damping isn't calculated, but taken as 0.1 eV. The transitions between bands are smeared by 0.1 eV, and their lifetimes, which would smooth peaks and dips, are left out.", "A reflectance is a flat surface's at normal incidence, and the colour is that of its mirror reflection in daylight. They and ε are means over polarisations. The film is free-standing and has that mean ε, and the sunlight is AM1.5G. The sphere is far smaller than the wavelength, and a value for a range is a mean over photon energy.", "r²SCAN puts the filled d bands of Au too high, so any transitions from them begin too low, in a true metal by some tenths of an eV.", "The lowest plasmon is taken as the first energy at which ε₁ rises through zero with an ε₂ under 2, or under 5 if that zero is sharp. The strongest peak of energy loss can lie far higher. Over 8 eV ε₁ often grazes zero, so the plasmon can be many eV wide, and another zero could have counted. Its energy hasn't been tested against measurement."], "structure": {"cell": {"a": 3.575, "b": 4.391, "c": 7.994}, "sites": [["Y", "1a", 0, 0, 0], ["Y", "1b", 0, 0.5, 0.4966], ["Au", "1c", 0.5, 0, 0.34], ["Au", "1c", 0.5, 0, 0.6824], ["Au", "1d", 0.5, 0.5, 0.138], ["Si", "1d", 0.5, 0.5, 0.8255]], "relaxed_in": "r²SCAN", "starting_structure": "a calculated one from the Alexandria database"}, "values": {"unscreened_plasma_energy_of_free_electrons_eV": 4.69, "least_unscreened_plasma_energy_over_polarisations_eV": 3.57, "polarisation_of_plasmon_and_onset": "along a", "lowest_plasmon_eV": 12.16, "interband_onset_eV": null, "reflectance_percent": {"450 nm": 40, "550 nm": 52, "633 nm": 56, "650 nm": 56}, "permittivity_at_633_nm": {"ε1": -3.6, "ε2": 16}, "interband_ε2": {"0.5 eV": 53, "0.75 eV": 29, "1 eV": 23, "1.25 eV": 18, "1.5 eV": 18, "2 eV": 15, "3 eV": 8.6, "5 eV": 8.0}, "plasmonic_quality_−ε1/ε2_at_633_nm": 0.22, "colour_CIELAB": {"L*": 77, "a*": 0, "b*": 12, "C*": 12}, "sunlight_absorbed_by_an_opaque_piece_percent": 42, "daylight_through_a_10_nm_film_percent": 33, "width_of_hyperbolic_range_eV": 0.0, "absorption_of_a_small_sphere_in_water_um2_per_um3": {"400 to 700 nm": 23, "700 to 1350 nm": 6.6}, "mean_interband_ε2_from_800_to_2500_nm": 25}, "ground_state": {"method": "r²SCAN", "program": "dft", "energy_above_hull_meV_per_atom": 50, "magnetic_order": "none"}, "notes_on_the_results": {"notes": ["The free electrons' plasma energy is 4.69 eV (5.8 along a, 4.4 along b and 3.6 along c). The plasmon is given for light polarised along a, where the crystal conducts best. That polarisation's ε₁ first rises through zero at 2.38 eV, but with an ε₂ of 7.6 that is too damped to count as a plasmon. The lowest zero that is sharp, or has little loss, is the plasmon at 12.16 eV.", "For light polarised along a, the ε₂ of the transitions between bands is already over 1 at 0.3 eV, the lowest energy that is looked at, so no onset is given. A clear window, in which it stays under 1 just above the plasmon, is looked for only where the plasmon lies under 5 eV.", "At 633 nm, depending on the polarisation, it reflects 52% along a, 58% along b and 58% along c, a contrast of 6 points.", "The absorption of a small sphere of it in water has no strong, clear peak between 0.5 and 5 eV, but rises to 61 μm² per μm³ by 5 eV. The sphere's plasmon needs ε₁ near −3.5 and a small ε₂.", "From 2.39 eV to 3.11 eV, ε₁ is negative for one polarisation and positive for another, and that is the widest of several such stretches. But to count as hyperbolic it has to be larger in size than ε₂ in both, and no such range is 0.05 eV wide. Within that stretch it comes nearest at 2.79 eV, where ε is 1.3 + 8.3i along a, −2.9 + 8.8i along b and 2.6 + 7.7i along c."]}, "run_times": {"this_property": ["r²SCAN single point with independent-particle optics (6 atoms, 480 k-points, 240-point k-mesh for the optics, 91 bands, k·p interpolation between the k-points): 64 s on 4 vCPUs (AMD EPYC)."]}}